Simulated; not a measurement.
{"formula": "LaMg3Ga2", "space_group": "Immm", "property": "plasma frequency and Fermi velocity", "method": {"name": "r²SCAN", "program": "The DFT code and BoltzTraP2 26.3.1", "known_error": "In our tests on 28 metals, its plasma frequencies missed the measured ones by 13% in the median and were mostly too high, most of all in the magnets Fe and FeSn, at 1.7 and 2.6 times the measured."}, "notes": ["BoltzTraP2 interpolated the bands from 903 irreducible k-points. The sums over the Fermi surface are at 300 K, without spin–orbit coupling. The plasma frequency is Drude's, unscreened. All electrons are taken to have one mean free path λ, which isn't calculated. Correlations that make electrons heavier are left out."], "values": {"plasma_frequency_eV": 2.24, "rms_fermi_velocity_1e5_m_per_s": 4.7, "resistivity_times_mean_free_path_1e-16_ohm_m2": 48.4, "lowest_plasma_frequency_eV": 2.08, "highest_plasma_frequency_eV": 2.41, "resistivity_times_mean_free_path_along_best_axis_1e-16_ohm_m2": 43.2, "resistivity_times_mean_free_path_along_worst_axis_1e-16_ohm_m2": 52.8}, "structure": {"cell": {"a": 4.554, "b": 8.458, "c": 14.466}, "sites": [["La", "4i", 0, 0, 0.1337], ["Mg", "4g", 0, 0.332, 0], ["Mg", "8l", 0, 0.1885, 0.3382], ["Ga", "4h", 0, 0.3523, 0.5], ["Ga", "4j", 0.5, 0, 0.3045]], "relaxed_in": "r²SCAN", "starting_structure": "a calculated one from the Alexandria database"}, "ground_state": {"method": "r²SCAN", "program": "dft", "energy_above_hull_meV_per_atom": 72, "magnetic_order": "none"}, "notes_on_the_results": {"notes": ["The plasma frequency is 2.41 eV along b, 2.22 along c and 2.08 along a, with a root mean square of 2.24. On their own k-mesh, these sums have 0.20 states per eV and atom at the Fermi level.", "The resistivity times λ is 43.2 × 10⁻¹⁶ Ω m² along b, 50.4 along c and 52.8 along a, with a harmonic mean of 48.4.", "The remaining notes are on the crystal's structure and ground state.", "Another structure of this formula, one from Alexandria in space group C2/m, lies 47 meV per atom below the crystal."]}, "run_times": {"this_property": ["r²SCAN single point with band energies, 7 runs (12 atoms, 192 k-points): from 10 s (bands at 58 k-points) to 63 s (bands at 903 k-points) on 16 vCPUs, summing to 3.8 min.", "BoltzTraP2, band interpolation and Boltzmann transport, 4 runs (12 atoms, 6 bands): from 2 s (58 irreducible k-points) to 5 s (903 irreducible k-points) on 4 vCPUs (AMD EPYC), summing to 12 s.", "Together these used 61 vCPU-minutes."]}}